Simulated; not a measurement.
{"formula": "RhPd2Cu9", "space_group": "P4/mmm", "property": "orbital make-up of the electronic states", "method": {"name": "r²SCAN, with Löwdin's projections of the states", "program": "our DFT code", "known_error": "In our tests on 61 crystals, our DFT code and VASP agreed within 0.05 eV on a centre and 1 point on a share nine times in ten, but another choice of orbitals often changes a share by 10 to 60% of itself, and typically moves a centre by 0.1 eV, or by 0.3 for an early metal's d and 0.7 for a metal's p."}, "notes": ["Our DFT code projects the states on free atoms' orbitals, made orthogonal by Löwdin's method, and our own script averages over energy, so counts and shares are approximate.", "A shell's centre is the mean energy of the middle 80% of its filled states, over all its element's atoms, and its marks are the means around their 10% and 90% points. Its count includes its share of the bonds, so a formally empty shell has one too.", "Energies are from the Fermi level, and states are counted down to −12 eV. A shell may have gaps between its marks, so its centre is a mean and needn't be a level. Weight in a distant band can pull a mark far out, and the centre too.", "Densities of states are of both spins, and are converged to about 5%, except beside narrow peaks and in dips. Those at the Fermi level are averaged over about 0.1 eV, so beside a steep edge they take in its tail.", "The rest of the states lies in shells that aren't named, such as most elements' outer s, or in no orbital, as between the atoms. Most metals' empty p shells aren't projected on, so their neighbours' counts and shares take in part of that weight."], "values": {"filled_shells": {"Rh 4d": {"electrons_per_atom": 8.7, "centre_eV": -2.09, "lower_mark_eV": -4.6, "upper_mark_eV": -0.3}, "Pd 4d": {"electrons_per_atom": 9.5, "centre_eV": -2.98, "lower_mark_eV": -5.0, "upper_mark_eV": -1.0}, "Cu 3d": {"electrons_per_atom": 9.8, "centre_eV": -2.53, "lower_mark_eV": -4.2, "upper_mark_eV": -1.1}}, "states_at_the_fermi_level_per_eV_per_atom": 0.51, "mean_states_per_eV_per_atom_in_ranges_from_the_fermi_level": {"−1.5 to 0 eV": 1.53, "−0.3 to 0 eV": 0.66, "0 to 0.3 eV": 0.42, "0 to 1.5 eV": 0.25}, "shares_at_the_fermi_level_percent": {"Cu 3d": 34, "Rh 4d": 22, "Pd 4d": 7, "the rest": 38}, "states_at_the_fermi_level_per_eV_per_atom_of_its_element": {"Rh 4d": 1.33, "Pd 4d": 0.21, "Cu 3d": 0.23}}, "structure": {"cell": {"a": 3.658, "c": 11.034}, "sites": [["Rh", "1a", 0, 0, 0], ["Pd", "2g", 0, 0, 0.3328], ["Cu", "1c", 0.5, 0.5, 0], ["Cu", "2e", 0, 0.5, 0.5], ["Cu", "2h", 0.5, 0.5, 0.3328], ["Cu", "4i", 0, 0.5, 0.165]], "relaxed_in": "r²SCAN", "starting_structure": "a calculated one from the Alexandria database"}, "ground_state": {"method": "r²SCAN", "program": "our DFT code", "energy_above_hull_meV_per_atom": 18, "magnetic_order": "none"}, "notes_on_the_results": {"notes": ["Within 1.5 eV of the Fermi level the density of states, per eV and atom and averaged over about 0.1 eV, is highest (3.08) at −1.40 eV. Within 1.5 eV of the Fermi level it is lowest (0.18) at +1.00 eV."]}, "run_times": {"this_property": ["Our DFT code, r²SCAN single point with density of states (12 atoms, 400 k-points, 1,944-point k-mesh for the density of states): 22 s on 16 vCPUs (AMD EPYC)."]}}